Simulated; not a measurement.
{"formula": "Ni8SiP2", "space_group": "Immm", "property": "Bader charges", "method": {"name": "r²SCAN, with Bader's analysis of the density", "program": "our DFT code", "known_error": "In our tests on over 100 crystals, our DFT code's and VASP's mean charges of an element differed by 0.01 e in the median, and by about 0.3 e at most, in perchlorates, where our DFT code's match a calculation with all the electrons."}, "notes": ["Sites are numbered by element in the order of the structure's list, and are given only where an element's atoms differ by 0.05 e or more.", "A Bader charge is not an oxidation state: in a salt it's usually smaller, and in an alloy it also counts how the atoms share the space.", "Our own script averages the atoms' charges, and gives any maximum of the density on a bond between two like atoms of a non-metal or metalloid to those atoms.", "Electrons between the atoms, as in an electride, count as an atom's unless the density has a maximum there."], "values": {"mean_charges_e": {"Ni": 0.03, "Si": 0.53, "P": -0.37}, "charges_of_unlike_sites_e": {"Ni1": 0.09, "Ni2": -0.13, "Ni3": 0.07}, "mean_basin_volumes_Å3": {"Ni": 10.2, "Si": 10.6, "P": 12.5}}, "structure": {"cell": {"a": 3.525, "b": 6.28, "c": 10.625}, "sites": [["Ni", "4g", 0, 0.3044, 0], ["Ni", "4i", 0, 0, 0.1399], ["Ni", "8l", 0, 0.222, 0.3333], ["Si", "2b", 0, 0.5, 0.5], ["P", "4j", 0.5, 0, 0.3205]], "relaxed_in": "r²SCAN", "starting_structure": "a calculated one from the Alexandria database"}, "ground_state": {"method": "r²SCAN", "program": "our DFT code", "energy_above_hull_meV_per_atom": 57, "magnetic_order": "none"}, "run_times": {"this_property": ["Our DFT code, r²SCAN single point with Bader charges (11 atoms, 768 k-points): 51 s on 4 vCPUs (AMD EPYC)."]}}